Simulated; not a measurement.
{"fragment": "RuF", "formula": "RuF", "covered_by": "SiF*, 8 in the cell, or 7.9 a nm²", "face": "Ru(0001)", "about": "Part of a network of reactions for the thermal atomic layer deposition of Ru on itself. The slab was cut from the crystal at rev-vdW-DF2's lattice (a = 2.711, c = 4.276 Å), and is 6.4 Å thick, with its lowest 50% of atoms held. In rev-vdW-DF2's tests of this slab with Cl, CO and an adatom, a finer k-mesh than the energies' moved an energy of adsorption by up to 0.01 eV (0.5%), a wider cell (where the site was the same) by 0.01 eV (0.6%), and more held layers by 0.07 eV (3.3%), where the percentages are of those energies' mean size.", "method": "Plane-wave PAW DFT in our DFT code. rev-vdW-DF2 made the structures and vibrations, from starts that learned potentials proposed, and r²SCAN+rVV10, optB88-vdW and RPBE are single points on those structures. optB88-vdW is close kin to rev-vdW-DF2, so their agreement shows little. RPBE has no dispersion, so it binds large fragments too weakly, to the slab and to each other. A star marks what is adsorbed. Energies are electronic, with no zero-point energy unless they say so. PET-MAD ran with D3 dispersion. The slab is Ru64, with its lowest 32 atoms held, in a cell of 1.02 nm² by 22.5 Å, with a dipole correction. Its k-mesh is 2×2 shifted for structures and 3×3 shifted for energies, which are extrapolated from a Gaussian smearing of 0.2 eV. Each energy had a search for lower electronic states. rev-vdW-DF2's also tested for a magnet, and the other methods have spin only where it found one. In a bond or a structure the slab's atoms are marked (s) and the layer's (l), and z is from the slab's highest atom under the layer alone. Atoms count as bonded within 1.22 times the sum of their covalent radii plus 0.1 Å, and hollows of different stacking aren't told apart. Wavenumbers are with the slab held still, so by the reduced mass the stretch of a bond to one of its atoms is too low, by up to about half where that atom is much the lighter. The layer is held still too, so the stretch of a heavy atom's bond to one of its light atoms can be several times too low. The layer's copies are spectators, and whatever the equation names is added to them. Every structure has that same count, which stay whole on the slab but are arranged anew, and its energy is taken against the layer alone, as its own search arranged it, which needn't be the lowest way. What is added can squeeze the spectators into the rest of a small cell, which can cost more than on a wide face at this coverage. Only a metal atom that is added, bare or in a complex, may bond to spectators, and not if one of its ligands is their like. Any other bond to one counts as another species, and so as another step. Whether such a layer would form, or last at a process's temperature, isn't tested here.", "the_layer_alone_in_rev-vdW-DF2": {"copies_by_their_bonds": {"Si to 3 Ru": 8}, "contacts_of_bonding_length_between_copies": {"Si–Si": 4}}, "known_errors": ["Against 9 binding energies of H, O and small molecules on Ru, Rh and Ir, derived from measurements, the mean absolute error was 0.33 eV (29% of the mean size) in rev-vdW-DF2, 0.49 (43%) in r²SCAN+rVV10, 0.33 (29%) in optB88-vdW and 0.29 (25%) in RPBE. In rev-vdW-DF2, all of them were too strong. RPBE's error is mostly that of NH₃ and two alkanes, which it binds too weakly or not at all. In rev-vdW-DF2, 7 differences between them of over 0.2 eV (0.61 on average) were 25% off, and 100% had the right sign. So rev-vdW-DF2 missed our pass mark (0.2 eV and 25%, with differences under 50% off and 85% right in sign). Trends between faces are barely tested. No measured case had a halogen, a precursor or a large ligand, or was on Mo or a compound.", "In all 26 whole reactions that were checked against tabulated enthalpies (of metal halides, carbonyls and RuO₄), all four methods put the way from the gaseous precursor to the film too far uphill, by a mean 1.6 to 1.9 eV a molecule (47% to 57% of the mean size). Their spread doesn't show this error, and how it's shared among the steps is unknown.", "That check is of clean faces. Among spectators only two values were checked, water's binding among O on Ru and CO's barrier to burning among O on Rh (with 0.44 of a layer, against the measured 0.5), and the mean absolute error was 0.18 eV (20% of the mean size) in rev-vdW-DF2, 0.33 (37%) in r²SCAN+rVV10, 0.18 (21%) in optB88-vdW and 0.27 (30%) in RPBE. These are too few for a pass.", "A lower arrangement may exist. A fragment that is no step's reactant has seldom had such a start.", "Of 161 random states and tops on covered faces, a search twice as long from another seed found one lower by over 0.1 eV for 29 (18%), by 1.12 eV at most, and only a higher one for 25. It found one for 1 of the 2 that had none.", "In 14 random cases with no spin in the narrower cells, VASP's r²SCAN+rVV10 gave the saddles' heights over their two ends within 0.008 eV of this program's on average (1.0% of their mean size), and 0.04 eV at worst."], "search": "The learned potential PET-MAD relaxed 72 starts, and then 32 changes to the lowest. Some were set aside, as it bonded to a spectator (12 starts). Another learned potential relaxed the lowest again. DFT relaxed 5 of the proposed structures.", "reaction": "Ru(solid) + HF(g) → RuF* + 0.5 H2(g)", "its_energy_eV": {"covered": {"rev-vdW-DF2": 0.65, "r²SCAN+rVV10": 0.61, "optB88-vdW": 0.51, "RPBE": 0.89, "range": "0.38 eV, 57% of their mean size (0.14 eV without RPBE)", "signs": "agree"}, "clean": {"rev-vdW-DF2": 0.25, "r²SCAN+rVV10": 0.18, "optB88-vdW": 0.12, "RPBE": 0.26}}, "rise_from_the_clean_face_eV": {"rev-vdW-DF2": 0.4, "r²SCAN+rVV10": 0.43, "optB88-vdW": 0.4, "RPBE": 0.63, "range": "0.23 eV, 49% of their mean size (0.03 eV without RPBE)", "signs": "agree"}, "in_rev-vdW-DF2": {"bonded": "Ru to 3 Ru; Ru to a spectator's Si (×3)", "bonded_on_the_clean_face": "Ru to 3 Ru", "bonds_to_the_slab_Å": {"Ru1–Ru(s)": [2.45, 2.8, 2.83]}, "own_bonds_Å": {"Ru1–F2": 1.89}, "bader_charge_e": -0.68, "bader_charges_e": {"Ru1": -0.1, "F2": -0.58}, "work_function_eV": {"the_layer_alone": 6.07, "with_it": 6.38}, "wavenumbers_cm-1": "84 95 163 179 193 589", "to_the_nearest_spectators_Å": ["Ru1–Si(l) 2.33", "Ru1–Si(l) 2.34", "Ru1–Si(l) 2.96"], "structure_Å": "Ru1 0.00 0.00 2.06; F2 0.14 1.28 3.45; Ru(s) -1.22 -1.30 -0.10; Ru(s) 1.45 -1.25 -0.02; Ru(s) 0.11 1.04 -0.16; Si(l) 0.44 -2.28 1.88; Si(l) -2.30 -0.35 1.81; Si(l) 2.92 -0.35 1.68"}, "run_times": ["a search for a fragment's layers with the learned potential PET-MAD (104 atoms): 1,138 s on 16 vCPUs (AMD EPYC).", "anneals by molecular dynamics, and relaxations with a learned potential, and not DFT (80 atoms): 118 s on one shared H100.", "relaxations with a learned potential, and not DFT, 2 runs (80 to 82 atoms): 1 to 2 s each on one shared H100.", "rev-vdW-DF2 relaxation of a slab in our DFT code, 10 runs (80 to 82 atoms): 38 to 614 s each on 16 vCPUs (AMD EPYC, Intel Xeon).", "rev-vdW-DF2 single point on a slab in our DFT code, with a search for lower electronic states, 5 runs (80 to 82 atoms): 20 to 331 s each on 16 vCPUs (AMD EPYC, Intel Xeon).", "a search for a fragment's poses with the learned potential PET-MAD (66 atoms): 97 s on 16 vCPUs (AMD EPYC).", "a search for a fragment's poses among spectators with the learned potential PET-MAD (82 atoms): 415 s on 16 vCPUs (Intel Xeon).", "r²SCAN+rVV10 single point on a slab in our DFT code, with a search for lower electronic states, 3 runs (80 to 82 atoms): 117 to 437 s each on 16 vCPUs (AMD EPYC, Intel Xeon).", "optB88-vdW single point on a slab in our DFT code, with a search for lower electronic states, 3 runs (80 to 82 atoms): 40 to 46 s each on 16 vCPUs (AMD EPYC).", "RPBE single point on a slab in our DFT code, with a search for lower electronic states, 3 runs (80 to 82 atoms): 31 to 54 s each on 16 vCPUs (AMD EPYC, Intel Xeon).", "rev-vdW-DF2 force constants of an adsorbate by finite differences in our DFT code (82 atoms): 316 s on 16 vCPUs (Intel Xeon)."]}